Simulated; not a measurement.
{"formula": "Y5FeAg2", "space_group": "Pbam", "property": "Bader charges", "method": {"name": "r²SCAN, with Bader's analysis of the density", "program": "our DFT code", "known_error": "In our tests on over 100 crystals, our DFT code's and VASP's mean charges of an element differed by 0.01 e in the median, and by about 0.3 e at most, in perchlorates, where our DFT code's match a calculation with all the electrons."}, "notes": ["Sites are numbered by element in the order of the structure's list, and are given only where an element's atoms differ by 0.05 e or more.", "A Bader charge is not an oxidation state: in a salt it's usually smaller, and in an alloy it also counts how the atoms share the space.", "Our own script averages the atoms' charges, and gives any maximum of the density on a bond between two like atoms of a non-metal or metalloid to those atoms.", "Electrons between the atoms, as in an electride, count as an atom's unless the density has a maximum there.", "The remaining notes are on the crystal's structure and ground state.", "r²SCAN puts the magnetic metals Cr, Fe and Co too low in energy beside many of their compounds, so one that has been made can seem unstable, most of all where that element is among its competing phases.", "r²SCAN can give a metal moments that are too large, or that the real one lacks, and can choose the wrong order."], "structure": {"cell": {"a": 6.899, "b": 11.814, "c": 5.009}, "sites": [["Y", "2a", 0, 0, 0], ["Y", "4g", 0.1397, 0.2944, 0], ["Y", "4h", 0.1766, 0.5927, 0.5], ["Fe", "2c", 0, 0.5, 0], ["Ag", "4h", 0.1001, 0.8522, 0.5]], "relaxed_in": "r²SCAN", "starting_structure": "a guess, made by putting other elements into a known structure and scaling its cell"}, "values": {"mean_charges_e": {"Y": 1.3, "Fe": -2.48, "Ag": -2.01}, "charges_of_unlike_sites_e": {"Y1": 1.36, "Y2": 1.25, "Y3": 1.32}, "mean_basin_volumes_Å3": {"Y": 19.6, "Fe": 35.0, "Ag": 35.6}}, "ground_state": {"method": "r²SCAN", "program": "our DFT code", "energy_above_hull_meV_per_atom": 101, "magnetic_order": "antiferromagnetic"}, "run_times": {"this_property": ["Our DFT code, r²SCAN single point with Bader charges (16 atoms, 210 k-points, spin-polarised): 2.4 min on 16 vCPUs (Intel Xeon)."]}}